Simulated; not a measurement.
{"formula": "KNaZnO2", "space_group": "C2/c", "property": "relaxed structure and formation energy", "method": {"name": "r²SCAN", "program": "dft", "known_error": "On oxides and halides in our tests, it missed measured formation enthalpies by 0.07 eV per atom and volumes by 1% on average. Its competing phases and elements may have used any of our builds. Put on one zero, their energies agreed within 0.13 meV per atom in nine of ten, but about one magnetic run in fifty ended in another state."}, "notes": ["A learned potential took the relaxation's first steps, and DFT finished it. No distortion of lower symmetry was looked for, except any that an order of spins or orbitals brings, so the crystal may be unstable against one.", "The hull is built from a list of measured and predicted phases of these elements, in the same method. Most of those were relaxed by a learned potential and then loosely by DFT, which in a few left the potential's cell as it was.", "The formation energy is relative to bcc K, bcc Na, hcp Zn and O₂ molecules.", "Our list of phases has no other structure of this formula, so none was compared.", "The gap of an oxide of Zn, Cd, In or tetravalent Sn in r²SCAN is often half the real one."], "structure": {"cell": {"a": 6.986, "b": 9.611, "c": 5.514, "beta": 126.23}, "sites": [["K", "4e", 0, 0.1254, 0.25], ["Na", "4e", 0, 0.7711, 0.25], ["Zn", "4e", 0, 0.4901, 0.25], ["O", "8f", 0.181, 0.3925, 0.1326]], "relaxed_in": "r²SCAN", "before_relaxation": {"source": "a measured one from the Crystallography Open Database", "space_group": "P2_1/c", "cell": {"a": 5.824, "b": 9.7, "c": 5.513, "beta": 103.73}, "sites": [["K", "4e", 0.2435, 0.1232, 0.4851], ["Na", "4e", 0.2405, 0.0226, 0.0066], ["Zn", "4e", 0.2477, 0.7416, 0.9948], ["O", "4e", 0.0544, 0.648, 0.7002], ["O", "4e", 0.4131, 0.6355, 0.2966]]}}, "values": {"formation_energy_eV_per_atom": -1.525, "energy_above_hull_meV_per_atom": 0, "cohesive_energy_eV_per_atom": 3.34, "band_gap_eV": 2.39, "gap_is_direct": true, "least_direct_gap_eV": 2.39, "density_g_per_cm3": 3.55, "volume_Å3_per_atom": 14.93, "magnetic_order": "none", "dimensions_of_bonding": 3, "is_polar": false, "nearest_neighbours_Å": {"Zn–O": 1.97, "Na–O": 2.25, "K–O": 2.76}, "neighbours": {"K": "6 O (2 at 2.76, 2 at 2.95 and 2 at 3.09 Å), 2 Na at 2.93 Å and 2 Zn at 3.11 Å", "Na": "4 O (2 at 2.25 and 2 at 2.32 Å) [NaO₄, with angles of 95, 100, 117 and 122°]", "Zn": "4 O (2 at 1.97 and 2 at 2.04 Å) [ZnO₄ tetrahedron, angles 93 to 123°]", "O": "2 Zn at 1.97 and 2.04 Å, 2 Na at 2.25 and 2.32 Å and 3 K (1 at 2.76, 1 at 2.95 and 1 at 3.09 Å)"}, "shortest_distances_of_other_pairs_Å": {"Na–Zn": 2.7, "Zn–Zn": 2.76, "Na–Na": 2.93, "K–K": 3.66}, "lowest_mixture_of_other_formulas": [{"formula": "K2ZnO2", "space_group": "Ibam", "share_of_atoms": 0.5, "formation_energy_eV_per_atom": -1.481, "structure_is_from": "the Materials Project"}, {"formula": "Na2ZnO2", "space_group": "P2_1/c", "share_of_atoms": 0.5, "formation_energy_eV_per_atom": -1.542, "structure_is_from": "the Materials Project"}], "energy_above_that_mixture_meV_per_atom": -13}, "measured": ["Measured at an unlisted temperature, in space group P2_1/c: a = 5.824 Å, b = 9.700 Å, c = 5.513 Å and β = 103.73° (Hoppe and Baier, Zeitschrift für anorganische und allgemeine Chemie 511, 161, 1984; COD 1535593). The relaxed volume is 1.3% smaller. The relaxed crystal is more symmetric than the measured one: its cell's shape differs by strains of up to 0.5%, and its atoms are displaced by up to 0.12 Å. The measured crystal has twice as many atoms in its primitive cell.", "Measured on KNaZnO2 (P21/c): volume 15.13 Å³/atom (diffraction)."], "notes_on_the_results": {"notes": ["The crystal's relaxation began in space group P2_1/c with 20 atoms in the primitive cell, and ended within 0.03 Å of the higher symmetry of space group C2/c.", "Through its 4 O, Na shares edges with 2 Na and 1 Zn, and corners with 6 Zn. Through its 4 O, Zn shares edges with 1 Na and 2 Zn, and corners with 6 Na. That count leaves out K.", "The relaxed crystal is itself among the listed phases, one from the Materials Project, and the Materials Project or the COD lists a sample in its space group.", "No moments survive from a start with parallel spins.", "The band gap is direct, at Γ."]}, "run_times": {"relaxation_and_ground_state": ["r²SCAN single point, 3 runs: from 12 s (10 atoms, 60 k-points, spin-polarised) to 21 s (20 atoms, 32 k-points, spin-polarised) on 4 vCPUs (AMD EPYC), summing to 47 s.", "r²SCAN relaxation, 3 runs (20 atoms): from 10 s (32 k-points, 4 steps) to 16 s (144 k-points, 2 steps) on 16 vCPUs (AMD EPYC), summing to 38 s.", "r²SCAN relaxation (10 atoms, 60 k-points, 2 steps): 8 s on 4 vCPUs (AMD EPYC).", "r²SCAN single point with band energies, 2 runs (10 atoms, 60 k-points): 6 s (bands at 5 k-points) and 11 s (bands at 129 k-points) on 4 vCPUs (AMD EPYC).", "Together these used 15 vCPU-minutes."]}}